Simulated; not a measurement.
{"what": "One Ar atom of 25 eV hits bare W(110), after adding 14.2 F per nm², along the normal, as an ion from a plasma would", "aimed_at": "a point 0.1 Å from the middle of the widest gap between the top atoms", "series": "Other records change one of the energy, the projectile, the angle, the aim and the surface.", "method": "Born–Oppenheimer dynamics on r²SCAN forces from plane-wave PAW DFT in VASP, at a cutoff of 400 eV, with the PAW files W_sv_GW, F_GW_new and Ar_GW, the Γ point, Gaussian smearing of 0.2 eV and no dipole correction. Our script moved the atoms by velocity Verlet, with a varying time step. The slab was relaxed in r²SCAN, to forces of 0.04 eV/Å, and starts at rest, with no thermal or zero-point motion. The Ar arrives as a neutral atom with 25 eV far from the surface, and stands for an ion that has been neutralised on its way in. The atoms at the slab's back are on weak springs, with friction and a mass of at least 16 daltons, so that they take up the shock as a deep solid would. Atoms over 5.4 Å to the side of the first contact have a weaker friction, which takes up what would have spread sideways, unless the projectile has touched them or they're off their sites. Spin-polarised states are tried as atoms come loose, but only for H and for those with two or more unpaired electrons when free, and not always for fast ones, which can be taken out from 1 Å beyond a bond's length. If a trial's state is lower, and the atom or group that gains the moment is loose, that gets the difference back as motion, having been pulled back by too high a state. Otherwise the difference is lost. Whatever comes clear of the slab is taken out of the cell, and its energy is corrected for the rest of its way by calculating it and the slab apart. The run ends 60 fs after the last atom had 1 eV or was on its way out, or at a limit of time or steps. It goes on for up to 510 fs after the hardest collision while a halogen, or a projectile heavier than He, is driven in and most of the energy is potential, since it may then rebound. If a bond has changed, an atom other than H is over 2 Å from its place, or the slab has gained or lost an atom, it's then relaxed with its back held, which is a sudden quench.", "surface": "The slab was cut from the bulk crystal, with 5 atomic layers. The lowest 2 are held at the bulk's places. The modified layer is the lowest of 24,953 structures that a search on learned potentials tried, of which r²SCAN+rVV10 in our DFT code relaxed and ranked the best. It needn't be the form that a plasma leaves. For this impact it was repeated sideways, to 2.17 times the area. The cell is W₁₃₀F₂₆, over 184 Å², and 10.6 Å thick. Here only 26 atoms count as its back, and the rest are free. Before the impact, as judged by distance, 26 of the cell's 26 F atoms are already bonded to the host.", "known_errors": "This is one trajectory, and no yield or mean. The first collision changes smoothly with the aim and the energy, but what leaves and what damage stays can change wholly with a shift of a few tenths of an Å, as a real surface's vibrations would bring. The surface is undamaged, where one under a plasma is soon disordered. The electrons stay in their ground state, so an ion's neutralisation energy and any heating of the electrons are left out. Along the part of its path that lies no more than 1 Å outside the slab, Lindhard and Scharff's formula puts the projectile's loss to them at 2.1 eV (8% of its energy), which is only a rough guide for so slow an atom. The usual cells' sizes and frictions were tested with the learned potential NEP89 and a ZBL repulsion, on 780 impacts of Ar at 25 to 75 eV on 13 surfaces, against cells of about 800 to 1,500 atoms, which for the amorphous ones were wider but no deeper. The projectile's fate was the same in 97%, and the energy that it kept differed by a mean 0.4% of the impact's. Where either cell lost an atom off its top, both lost as many in about 70%. The counts of broken bonds differed by 28% of their mean. This sort of impact hasn't been checked against measurements.", "depths": "Depths count down from the host's top, which is the highest atom of its own elements in the slab at rest, outside any loose molecule, and are negative above that. Bonds are judged by distance.", "first_atoms_near_the_line_of_flight_in_r²SCAN": [{"atom": "F", "depth_Å": -1.58, "off_the_line_by_Å": 1.92, "bonded_to": "2 W", "its_shortest_bond_Å": 2.06, "Bader_charge_e": -0.68}, {"atom": "F", "depth_Å": -1.25, "off_the_line_by_Å": 1.74, "bonded_to": "3 W", "its_shortest_bond_Å": 2.08, "Bader_charge_e": -0.71}, {"atom": "F", "depth_Å": -1.26, "off_the_line_by_Å": 2.0, "bonded_to": "3 W", "its_shortest_bond_Å": 2.09, "Bader_charge_e": -0.71}, {"atom": "W", "depth_Å": 0.23, "off_the_line_by_Å": 0.65, "bonded_to": "10 W and 2 F", "its_shortest_bond_Å": 2.09, "Bader_charge_e": 0.52}], "outcome_in_r²SCAN": "The Ar is reflected, and keeps 8.98 eV (35.9% of its energy). Nothing else leaves within 162 fs. Once relaxed, atoms of the slab that have moved by over 1 Å: 1 F (it began 1.6 Å above the host's top). The furthest move is 1.13 Å. Bonds between its remaining atoms that are broken: 1 W–F. New ones: 1 W–F (2.16 Å).", "the_trajectory_in_r²SCAN": {"fs": 162, "steps": 80, "the_projectile's_greatest_depth_Å": -1.17, "its_closest_approaches_Å": {"F": 1.95, "W": 1.66}, "what_came_clear": [{"what": "Ar", "through": "the top", "clear_after_fs": 98, "kinetic_energy_far_away_eV": 8.98, "degrees_from_the_normal": 11, "turned_by_degrees": 169, "cost_of_the_rest_of_its_way_when_taken_out_eV": 0.02}], "greatest_kinetic_energy_of_one_of_the_slab's_atoms_eV": {"W": {"in_the_trajectory": 5.95, "from_a_head-on_collision_of_two_free_atoms": 14.66}, "F": {"in_the_trajectory": 2.08, "from_a_head-on_collision_of_two_free_atoms": 21.84}}, "where_the_energy_is_at_the_end_eV": {"the_motion_of_all_that_left": 8.98, "the_motion_of_all_that_stayed": 6.51, "potential_energy": 8.56, "taken_up_by_friction": 0.89, "lost_by_the_total's_error": 0.07}, "some_steps": {"columns": ["fs", "the projectile's depth, Å", "its kinetic energy, eV", "its nearest atom, Å", "the slab's kinetic energy, eV", "the potential energy, eV"], "rows": [[1.2, -4.2, 25.01, "F 3.25", 0.0, -0.03], [7.1, -3.55, 24.88, "F 2.75", 0.0, 0.08], [13.0, -2.91, 23.92, "F 2.34", 0.02, 1.0], [19.0, -2.28, 20.73, "F 2.05", 0.32, 3.88], [26.8, -1.57, 13.07, "W 1.92", 2.6, 9.21], [32.8, -1.22, 3.03, "W 1.66", 5.23, 16.73], [40.9, -1.26, 5.45, "W 2.00", 8.81, 10.61], [51.5, -1.75, 7.71, "F 2.12", 9.0, 8.23], [61.9, -2.37, 8.58, "F 2.32", 8.12, 8.24], [71.9, -3.01, 8.92, "F 2.70", 6.76, 9.27], [81.7, -3.65, 9.0, "F 3.06", 7.03, 8.9], [91.6, -4.29, 9.0, "F 3.41", 6.73, 9.16], [132.1, null, null, null, 5.28, 10.22]]}}, "the_hardest_collision": {"about": "The step with the greatest force on the projectile, before anything had left. Its potential energy counts from the slab at rest and the projectile far away, and is a single point in each method on r²SCAN's structures. ", "fs": 32.8, "depth_Å": -1.22, "nearest_atom": "W", "distance_Å": 1.66, "r²SCAN_force_eV_per_Å": 47.9, "the_projectile's_kinetic_energy_eV": 3.03, "potential_energy_eV": {"r²SCAN": 16.74, "r²SCAN+rVV10": 16.46, "PBEsol": 15.83, "RPBE": 17.98}, "the_methods'_spread": "2.15 eV, which is 9% of the impact's energy"}, "afterwards": {"about": "The slab was relaxed in r²SCAN to forces of 0.04 eV/Å, which can leave a few tenths of an eV of strain. The lasting energy is that of this slab, and of each atom or group that was taken out, relaxed and at rest, over the untouched slab's and the free projectile's. The other methods' are single points on r²SCAN's structures. One k-point couples the damage to its periodic images, so each method's value includes -0.04 eV, by which a shifted 2×2 mesh changes r²SCAN's on the same structures.", "lasting_energy_eV (negative is downhill)": {"r²SCAN": 0.64, "r²SCAN+rVV10": 0.63, "PBEsol": 0.5, "RPBE": 0.51}, "methods_on_its_sign": "they agree", "starting_places_with_no_like_atom_within_1_Å": "1 F", "the_furthest_moves_of_over_1_Å": ["F from 3.88 2.15 1.58 to 4.90 2.63 1.58"]}, "starting_structure": {"about": "36 atoms at and beneath the first contact, relaxed in r²SCAN. All places are in Cartesian Å, with x and y from the aim, and z from the host's top. The line of flight crosses x = y = 0 at z = 0.00.", "cell": [[-2.86, 13.48, 0.0], [-11.915, -8.088, 0.0], [0.0, 0.0, 24.6]], "atoms": ["F -1.83 -0.56 1.58", "F -1.35 2.15 1.58", "F 3.41 -0.56 1.58", "F -2.30 -3.24 1.58", "F 2.93 -3.25 1.58", "F 3.88 2.15 1.58", "F 0.96 -1.75 1.26", "F 1.91 3.64 1.26", "F 0.49 -4.44 1.26", "F -4.29 -1.75 1.27", "F -3.34 3.64 1.27", "F 1.46 0.94 1.25", "F -3.78 0.94 1.26", "W -1.68 0.86 0.00", "W -2.16 -1.83 0.00", "W 3.08 -1.84 0.00", "W 3.56 0.87 0.00", "W -1.21 3.56 0.00", "W 0.54 -0.35 -0.23", "W 0.07 -3.05 -0.23", "W -4.70 -0.35 -0.23", "W -4.22 2.34 -0.23", "W 1.02 2.34 -0.23", "W 2.02 0.26 -2.28", "W 1.54 -2.43 -2.28", "W -3.22 0.26 -2.28", "W 2.49 2.96 -2.28", "W -2.75 2.96 -2.28", "W -3.70 -2.43 -2.28", "W -0.87 -1.05 -2.35", "W -0.40 1.64 -2.35", "W -1.35 -3.75 -2.35", "W 0.08 4.34 -2.35", "W 4.37 -1.05 -2.35", "W 0.58 -0.39 -4.55", "W -1.81 0.97 -4.57"]}, "run_times": ["r²SCAN relaxation in VASP (156 atoms): 6,929 s on 32 vCPUs (AMD EPYC).", "single points of a free atom or molecule in VASP, in several spin states (r²SCAN) (1 atoms): 32 s on 16 vCPUs (AMD EPYC).", "a leg of a r²SCAN trajectory in VASP, 3 runs (157 atoms): 3,413 to 12,287 s each on 32 vCPUs (AMD EPYC).", "single points in VASP (r²SCAN, r²SCAN+rVV10, PBEsol, RPBE), 3 runs (156 to 157 atoms): 2,631 to 9,130 s each on 32 vCPUs (AMD EPYC, Intel Xeon).", "single points of a free atom or molecule in VASP, in several spin states (r²SCAN, r²SCAN+rVV10, PBEsol, RPBE) (1 atoms): 54 s on 16 vCPUs (AMD EPYC).", "r²SCAN relaxation in VASP, after an impact (156 atoms): 8,392 s on 32 vCPUs (AMD EPYC).", "single point in VASP (r²SCAN), 2 runs (156 atoms): 4,793 to 9,012 s each on 32 vCPUs (AMD EPYC, Intel Xeon).", "r²SCAN single point in VASP, with Bader's charges by critic2 (156 atoms): 2,187 s on 32 vCPUs (Intel Xeon)."]}